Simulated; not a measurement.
{"formula": "Ca3CuRhO6", "space_group": "C2/c", "property": "refractive index and optical absorption", "method": {"name": "r²SCAN by independent particles, moved to HSE06's gap, without excitons, local fields, phonons or spin–orbit coupling", "program": "dft", "known_error": "We have no test on magnets, and in our tests on 54 other crystals with direct gaps over 1.2 eV, it missed the refractive index measured below the gap by 3% on average."}, "notes": ["The onsets share the error of HSE06's gap. In our tests on 44 magnetic insulators of 3d metals, HSE06 missed the measured gap, mostly an edge of absorption, by 0.7 eV on average, and was usually too wide.", "Coordinates of k are in the reciprocal axes of the conventional cell.", "The remaining notes are on the crystal's structure and ground state.", "r²SCAN binds monovalent Cu in oxides too weakly against divalent Cu and the metal, by about 0.1 eV for each Cu atom in our test against measurement. So it makes Cu₂O unstable against CuO and Cu, though the real one is stable.", "r²SCAN can choose the wrong magnetic order, or give one to a crystal that really has none."], "caution": "Some of these results are doubtful; see the notes after them.", "values": {"refractive_index_at_long_wavelengths": 2.57, "electronic_permittivity": 6.59, "refractive_index_at_589_nm": 1.42, "refractive_index_at_589_nm_by_polarisation": {"at 44° from c": 1.35, "along b": 1.26, "at 44° from a": 1.97}, "birefringence_at_long_wavelengths": 0.511, "birefringence_at_589_nm": 0.705, "abbe_number": null, "onset_of_direct_absorption_at_1_per_μm_eV": 1.63, "onset_above_band_gap_eV": 0.16, "onset_of_direct_absorption_at_10_per_μm_eV": 1.65, "direct_absorption_at_589_nm_per_μm": 19, "efficiency_of_an_ideal_solar_cell_0.5_μm_thick_by_direct_absorption_percent": 26.3}, "structure": {"cell": {"a": 8.927, "b": 9.236, "c": 6.451, "beta": 90.76}, "sites": [["Ca", "4e", 0, 0.1015, 0.25], ["Ca", "8f", 0.1891, 0.4242, 0.3769], ["Cu", "4e", 0, 0.688, 0.25], ["Rh", "4c", 0.25, 0.25, 0], ["O", "8f", 0.0538, 0.3461, 0.0433], ["O", "8f", 0.142, 0.0686, 0.9337], ["O", "8f", 0.2153, 0.3171, 0.7051]], "relaxed_in": "r²SCAN", "starting_structure": "a measured one from the Crystallography Open Database"}, "ground_state": {"method": "r²SCAN", "program": "dft", "energy_above_hull_meV_per_atom": 20, "magnetic_order": "ferrimagnetic"}, "notes_on_the_results": {"notes": ["Every transition is moved up by 1.37 eV, which makes the least direct gap 1.63 eV, as in HSE06. The band gap in HSE06 is 1.47 eV, and without phonons nothing is absorbed between the two.", "The transition across r²SCAN's least direct gap, at the zone-boundary point k = (0, 1, 0), is forbidden or nearly so: its Kane energy 2|p|²/m is under 0.01 eV. No transition at that point up to 3.0 eV higher has a mean Kane energy of 1 eV. But absorption is strong just above that gap, so the transition across the least direct gap doesn't describe the edge.", "The polarisations' onsets lie close together: their spread, from where one reaches 1 per μm to where all do, is 0.03 eV.", "Up to 9 eV, the mean ε₂, smoothed, has 5 peaks, of which the lowest in energy and the most prominent are 14 at 1.8 eV, 2.5 at 3.2 eV, 5.3 at 7.6 eV and 5.0 at 8.5 eV.", "Light of 589 nm lies above the direct gap, so the index there is the real part of a complex one, which we haven't tested and which can change fast with the wavelength. The mean index doesn't rise from 656 nm to 486, where it is 2.11 and 1.73, so it has no Abbe number.", "Sunlight (AM1.5G) offers 30.2 mA/cm² above the band gap of 1.47 eV, of which a film 500 nm thick on a mirror, with no reflection at its front, absorbs 24.6 by direct transitions. With only the radiative loss of a perfect absorber with that gap, a film's efficiency would be 26.3%. That is as uncertain as the absorption near the edge.", "The shift exceeds the gap that it corrects, so the strength of the absorption near the edge is uncertain. Where that absorption is strong, the index is uncertain too, even at long wavelengths. In a magnet one shift for all transitions is crude, and those within an ion's own shell, which colour many such crystals, are missing.", "HSE06 can hold up moments and open a false gap in a compound of a 4d or 5d metal that is really a metal, as many ruthenates and molybdates are.", "The remaining notes are on the crystal's structure and ground state.", "Without a U, the gap in r²SCAN of a compound with moments on an open d shell can be several times too narrow.", "The ground state leaves out spin–orbit coupling, which is strong on Rh, and can change or remove the moments, and with them the order and any gap."]}, "run_times": {"this_property": ["HSE06 single point with band energies (22 atoms, 30 k-points, bands at 3 k-points, spin-polarised): 98 s on 16 vCPUs (AMD EPYC).", "r²SCAN single point with independent-particle optics, 2 runs (22 atoms, 144 k-points, spin-polarised): 59 s (1 k-point for the optics, 66 empty bands) and 29 min (101 empty bands) on 16 vCPUs (AMD EPYC).", "Together these used 8.5 vCPU-hours."]}}